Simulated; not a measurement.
{"material": "Pt(001) on LiTaO₃(10−10) (lithium niobate structure)", "family": "metal films on oxides and halides", "design": {"metal": "Pt(001)", "substrate": "LiTaO3(10-10)"}, "interface": "Pt(001) on LiTaO₃(10−10) (lithium niobate structure)", "metal_structure": "fcc", "model": "A clean film on a clean face, at 0 K. It is strained to a common cell with at least six of its atoms to a layer, and never to a smaller one or a multiple of that, even where the two lattices match, so it usually meets the face at many different sites. The work of adhesion is the work to part them, or twice the metal's surface energy if that is less. The contact angle follows from it by the Young–Dupré equation.", "method": "r²SCAN+rVV10 with PAW at 450 eV, in the DFT code. The learned potential PET-MAD searched for the face's reconstruction and the film's placing, and DFT relaxed the lowest that it found, with the ceramic's lower half held and the film's outer layers rigid. There is no dipole correction. Each material's crystal and surface energy, and an insulator's band edges, were calculated once beforehand, and aren't among this design's timed runs.", "check_against_measurements": {"summary": "The work of adhesion was compared with published wetting, mostly read at second hand (Harding 1970, Ogino 1973, Li 1992, Gladkikh 2015, and others). Nearly all is of liquid drops, whose works were divided by 0.78, the median ratio of the liquids' measured tensions to the calculated surface energies. On 46 pairs, changes were 0.73 J/m² off, against 0.84 for predicting none, but changes of substrate alone were no better than predicting none, and Fe, Co and Ni on silica came out about 1 J/m² too low. So the least change is supported only for a change of metal. A single contact angle, fitted to all pairs, does better, at 0.60. Pairs that reacted in the laboratory were left out, though some are allowed here, such as Ti on MgO. The angle was not scored, and the height and the barrier are unchecked. Three pairs that were found later, on Y₂O₃ and BaTiO₃, were missed by 0.4 to 0.6 J/m², and leave those figures nearly as they are. Only 16 of the listed crystals were compared, so the rest are unchecked, as are films of Sb, Bi and compounds.", "properties": {"work of adhesion": {"bar": "missed, with an error in a change of 0.73 J/m² where at most 0.45 was allowed, and 73% of signs right where 80% were needed", "least_change_taken_as_resolved": "0.8 J/m²"}}, "failed": {"a work of adhesion's change between two substrates": "an error in a change of 0.68 J/m², against a bar of 0.45 and 0.60 for predicting no change"}}, "known_limit": "The work to part is the strained film's, while the metal's surface energy is the unstrained one. The contact angle, the cap on the work of adhesion and any interface energy therefore mix the two, and may be biased where the strain changes the film's area by over 5%, as it does in this cell. The size of that bias wasn't calculated.", "warnings": ["There is no Hubbard U, and no spin unless the metal is a magnet, so electrons that pass to the oxide's cations are poorly described."], "work_of_adhesion_J_per_m2": 1.24, "work_to_part_J_per_m2": 1.24, "work_to_part_before_sides_relax_J_per_m2": 2.38, "work_to_part_by_PET_MAD_J_per_m2": 0.71, "contact_angle_degrees": 120, "metal_surface_energy_J_per_m2": 2.5, "ceramic_surface_energy_mean_of_both_faces_J_per_m2": 1.66, "first_layer_above_highest_ceramic_atom_angstrom": 1.46, "first_layer_to_nearest_ceramic_atom": {"Pt–O": {"least_angstrom": 2.02, "mean_angstrom": 2.45}, "Pt–Li": {"least_angstrom": 2.64, "mean_angstrom": 3.06}, "Pt–Ta": {"least_angstrom": 2.65, "mean_angstrom": 3.1}}, "in_the_top_angstrom_of_a_cell_of_the_bare_face": "4 O and 2 Li", "area_angstrom2": 140.8, "film_principal_strains": [0.058, 0.016], "angle_as_laid_between_film_shortest_in_plane_bond_and_face_shortest_repeat_degrees": 33.9, "k_mesh": [3, 2, 1], "electron_barrier_with_HSE06_edges_eV": 2.18, "ceramic_HSE06_gap_on_its_mesh_eV": 5.48, "barrier_range_over_the_middle_atoms_eV": 0.74, "barrier_definition": "The bulk's HSE06 conduction edge, lined up on the electrostatic potential at the slab's middle atoms, less the slab's r²SCAN+rVV10 Fermi level. The range is the span of those atoms' line-ups. That span is between single sites of a thin, relaxed slab, and isn't the mean's error. In 173 test designs the innermost atoms alone moved the mean by at most about 0.25 eV.", "bulk_HSE06_and_r2SCAN_edges_seconds_on_16_CPUs": 25, "crystals": ["LiTaO₃ is indexed in R3c, with a = 5.116 Å, c = 13.763 Å, as DFT relaxed it. It started from the Crystallography Open Database's entry 2101846, which PET-MAD relaxed first."], "structure_relaxed_by_PET_MAD": {"cell_angstrom": [[3.565, -9.59, 0.0], [14.683, 0.0, 0.0], [0.0, 0.0, 27.218]], "elements": ["O", "O", "O", "O", "O", "O", "O", "O", "Li", "Li", "Li", "Li", "Ta", "Ta", "Ta", "Ta", "O", "O", "O", "O", "O", "O", "O", "O", "O", "O", "O", "O", "Li", "Li", "Li", "Li", "Ta", "Ta", "Ta", "Ta", "O", "O", "O", "O", "O", "O", "O", "O", "O", "O", "O", "O", "Li", "Li", "Li", "Li", "Ta", "Ta", "Ta", "Ta", "O", "O", "O", "O", "O", "O", "O", "O", "O", "O", "O", "O", "Li", "Li", "Li", "Li", "Ta", "Ta", "Ta", "Ta", "O", "O", "O", "O", "O", "O", "O", "O", "O", "O", "O", "O", "Li", "Li", "Li", "Li", "Ta", "Ta", "Ta", "Ta", "O", "O", "O", "O", "O", "O", "O", "O", "O", "O", "O", "O", "Li", "Li", "Li", "Li", "Ta", "Ta", "Ta", "Ta", "O", "O", "O", "O", "Pt", "Pt", "Pt", "Pt", "Pt", "Pt", "Pt", "Pt", "Pt", "Pt", "Pt", "Pt", "Pt", "Pt", "Pt", "Pt", "Pt", "Pt", "Pt", "Pt", "Pt", "Pt", "Pt", "Pt", "Pt", "Pt", "Pt", "Pt", "Pt", "Pt", "Pt", "Pt", "Pt", "Pt", "Pt", "Pt", "Pt", "Pt", "Pt", "Pt", "Pt", "Pt", "Pt", "Pt", "Pt", "Pt", "Pt", "Pt", "Pt", "Pt", "Pt", "Pt", "Pt", "Pt", "Pt", "Pt", "Pt", "Pt", "Pt", "Pt", "Pt", "Pt", "Pt", "Pt", "Pt", "Pt", "Pt", "Pt"], "positions_angstrom": [[2.178, -5.12, 5.5], [0.395, -0.324, 5.5], [10.102, -6.69, 5.5], [8.32, -1.895, 5.5], [11.393, -3.023, 6.428], [13.176, -7.818, 6.428], [5.548, -7.052, 6.429], [3.766, -2.257, 6.429], [11.928, -6.438, 6.149], [10.146, -1.643, 6.149], [5.506, -8.912, 6.149], [3.724, -4.116, 6.149], [9.339, -7.655, 6.781], [7.557, -2.86, 6.781], [15.652, -4.887, 6.781], [13.87, -0.092, 6.781], [7.039, -4.629, 6.499], [8.821, -9.424, 6.499], [14.104, -3.885, 6.499], [15.887, -8.68, 6.499], [8.057, -6.739, 7.792], [6.275, -1.944, 7.792], [13.497, -1.622, 7.793], [15.279, -6.417, 7.793], [3.728, -8.656, 8.012], [1.946, -3.861, 8.012], [8.966, -2.998, 8.012], [10.749, -7.793, 8.012], [15.285, -2.434, 8.211], [17.068, -7.229, 8.211], [8.882, -4.957, 8.21], [7.1, -0.162, 8.21], [12.504, -3.474, 7.727], [14.286, -8.269, 7.727], [6.096, -5.986, 7.727], [4.314, -1.19, 7.727], [12.175, -5.362, 7.999], [10.392, -0.567, 7.999], [4.614, -4.77, 8.0], [6.396, -9.566, 8.0], [11.455, -2.828, 9.244], [13.237, -7.624, 9.244], [5.724, -7.16, 9.244], [3.942, -2.364, 9.244], [7.327, -4.769, 9.415], [9.11, -9.564, 9.415], [14.231, -3.591, 9.415], [16.013, -8.386, 9.415], [7.83, -8.005, 9.463], [6.048, -3.21, 9.463], [14.281, -5.607, 9.463], [12.498, -0.812, 9.463], [5.035, -9.044, 9.463], [3.253, -4.249, 9.463], [11.486, -6.646, 9.463], [9.703, -1.851, 9.463], [2.936, -6.122, 9.662], [1.154, -1.327, 9.662], [10.022, -5.434, 9.662], [8.24, -0.639, 9.662], [3.79, -8.419, 10.783], [1.96, -3.663, 10.75], [9.156, -3.144, 10.783], [10.983, -7.952, 10.756], [12.496, -5.588, 10.79], [10.714, -0.807, 10.828], [4.71, -4.38, 10.773], [6.503, -9.187, 10.809], [11.326, -3.991, 10.793], [13.057, -8.788, 10.792], [4.871, -6.362, 10.807], [3.027, -1.565, 10.713], [8.404, -5.03, 10.903], [6.61, -0.2, 10.908], [14.89, -2.751, 10.915], [16.637, -7.454, 10.899], [8.04, -6.916, 11.108], [6.313, -2.103, 11.159], [13.412, -1.468, 11.078], [15.118, -6.337, 11.198], [7.206, -4.349, 12.253], [9.028, -9.163, 12.278], [14.298, -3.951, 12.276], [16.196, -8.752, 12.241], [2.814, -6.396, 12.603], [1.052, -1.589, 12.48], [9.673, -5.283, 12.596], [8.086, -0.533, 12.457], [16.233, -4.958, 13.111], [14.617, 0.013, 12.506], [9.88, -7.165, 13.328], [8.148, -2.463, 12.419], [13.555, -5.85, 12.492], [12.002, -1.074, 12.395], [7.217, -8.172, 12.402], [5.422, -3.415, 12.43], [11.37, -2.929, 12.522], [13.112, -7.776, 12.667], [5.63, -7.093, 12.547], [3.68, -2.442, 12.376], [12.183, -5.167, 13.557], [10.769, -0.283, 13.695], [4.956, -4.872, 13.521], [6.81, -9.684, 13.578], [8.02, -7.285, 13.929], [5.816, -2.331, 13.947], [13.215, -1.384, 13.833], [14.778, -5.961, 13.987], [7.23, -5.493, 13.867], [5.222, -0.503, 13.925], [13.59, -3.24, 13.947], [15.408, -7.85, 13.767], [4.18, -6.679, 13.834], [2.434, -1.856, 13.651], [10.463, -4.071, 13.778], [12.517, -9.227, 13.791], [4.1, -8.578, 13.962], [2.219, -3.646, 14.426], [9.094, -2.817, 14.076], [11.107, -8.131, 14.572], [17.71, -14.701, 15.926], [16.423, -6.919, 16.1], [16.778, -10.714, 15.869], [18.618, -8.586, 15.964], [20.5, -6.296, 16.128], [19.199, -12.43, 15.92], [20.984, -10.319, 16.059], [22.786, -7.875, 15.949], [24.649, -5.548, 16.113], [21.743, -14.41, 15.891], [23.311, -12.037, 15.874], [25.049, -9.625, 15.976], [27.021, -7.258, 16.089], [25.776, -13.664, 16.165], [27.335, -11.223, 15.845], [14.538, -9.002, 16.023], [15.246, -13.044, 16.112], [12.061, -5.39, 17.94], [14.32, -7.128, 17.883], [14.923, -11.037, 17.877], [16.711, -8.884, 17.901], [18.451, -6.567, 17.907], [17.37, -12.768, 17.825], [19.01, -10.521, 17.89], [20.8, -8.277, 17.91], [22.591, -5.995, 17.939], [19.712, -14.421, 17.873], [21.466, -12.219, 17.849], [23.111, -9.897, 17.818], [24.904, -7.668, 17.898], [23.74, -13.847, 17.909], [25.428, -11.549, 17.85], [27.229, -9.447, 17.845], [27.856, -13.207, 17.909], [17.624, -14.721, 19.756], [16.416, -6.823, 19.756], [17.02, -10.772, 19.756], [18.772, -8.516, 19.756], [20.524, -6.259, 19.756], [19.376, -12.464, 19.756], [21.129, -10.208, 19.756], [22.881, -7.951, 19.756], [24.633, -5.695, 19.756], [21.733, -14.157, 19.756], [23.485, -11.9, 19.756], [25.238, -9.644, 19.756], [26.99, -7.387, 19.756], [25.842, -13.593, 19.756], [27.594, -11.336, 19.756], [14.663, -9.08, 19.756], [15.267, -13.028, 19.756], [12.005, -5.413, 21.718], [14.361, -7.105, 21.718], [14.965, -11.054, 21.718], [16.718, -8.798, 21.718], [18.47, -6.541, 21.718], [17.322, -12.746, 21.718], [19.074, -10.49, 21.718], [20.826, -8.233, 21.718], [22.579, -5.977, 21.718], [19.678, -14.439, 21.718], [21.431, -12.182, 21.718], [23.183, -9.926, 21.718], [24.935, -7.669, 21.718], [23.787, -13.875, 21.718], [25.539, -11.618, 21.718], [27.292, -9.362, 21.718], [27.896, -13.311, 21.718]]}, "structure_relaxed_by_DFT": {"cell_angstrom": [[3.565, -9.59, 0.0], [14.683, 0.0, 0.0], [0.0, 0.0, 27.218]], "elements": ["O", "O", "O", "O", "O", "O", "O", "O", "Li", "Li", "Li", "Li", "Ta", "Ta", "Ta", "Ta", "O", "O", "O", "O", "O", "O", "O", "O", "O", "O", "O", "O", "Li", "Li", "Li", "Li", "Ta", "Ta", "Ta", "Ta", "O", "O", "O", "O", "O", "O", "O", "O", "O", "O", "O", "O", "Li", "Li", "Li", "Li", "Ta", "Ta", "Ta", "Ta", "O", "O", "O", "O", "O", "O", "O", "O", "O", "O", "O", "O", "Li", "Li", "Li", "Li", "Ta", "Ta", "Ta", "Ta", "O", "O", "O", "O", "O", "O", "O", "O", "O", "O", "O", "O", "Li", "Li", "Li", "Li", "Ta", "Ta", "Ta", "Ta", "O", "O", "O", "O", "O", "O", "O", "O", "O", "O", "O", "O", "Li", "Li", "Li", "Li", "Ta", "Ta", "Ta", "Ta", "O", "O", "O", "O", "Pt", "Pt", "Pt", "Pt", "Pt", "Pt", "Pt", "Pt", "Pt", "Pt", "Pt", "Pt", "Pt", "Pt", "Pt", "Pt", "Pt", "Pt", "Pt", "Pt", "Pt", "Pt", "Pt", "Pt", "Pt", "Pt", "Pt", "Pt", "Pt", "Pt", "Pt", "Pt", "Pt", "Pt", "Pt", "Pt", "Pt", "Pt", "Pt", "Pt", "Pt", "Pt", "Pt", "Pt", "Pt", "Pt", "Pt", "Pt", "Pt", "Pt", "Pt", "Pt", "Pt", "Pt", "Pt", "Pt", "Pt", "Pt", "Pt", "Pt", "Pt", "Pt", "Pt", "Pt", "Pt", "Pt", "Pt", "Pt"], "positions_angstrom": [[2.178, -5.12, 5.5], [0.395, -0.324, 5.5], [10.102, -6.69, 5.5], [8.32, -1.895, 5.5], [11.393, -3.023, 6.428], [13.176, -7.818, 6.428], [5.548, -7.052, 6.429], [3.766, -2.257, 6.429], [11.928, -6.438, 6.149], [10.146, -1.643, 6.149], [5.506, -8.912, 6.149], [3.724, -4.116, 6.149], [9.339, -7.655, 6.781], [7.557, -2.86, 6.781], [15.652, -4.887, 6.781], [13.87, -0.092, 6.781], [7.039, -4.629, 6.499], [8.821, -9.424, 6.499], [14.104, -3.885, 6.499], [15.887, -8.68, 6.499], [8.057, -6.739, 7.792], [6.275, -1.944, 7.792], [13.497, -1.622, 7.793], [15.279, -6.417, 7.793], [3.728, -8.656, 8.012], [1.946, -3.861, 8.012], [8.966, -2.998, 8.012], [10.749, -7.793, 8.012], [15.285, -2.434, 8.211], [17.068, -7.229, 8.211], [8.882, -4.957, 8.21], [7.1, -0.162, 8.21], [12.504, -3.474, 7.727], [14.286, -8.269, 7.727], [6.096, -5.986, 7.727], [4.314, -1.19, 7.727], [12.175, -5.362, 7.999], [10.392, -0.567, 7.999], [4.614, -4.77, 8.0], [6.396, -9.566, 8.0], [11.455, -2.828, 9.244], [13.237, -7.624, 9.244], [5.724, -7.16, 9.244], [3.942, -2.364, 9.244], [7.327, -4.769, 9.415], [9.11, -9.564, 9.415], [14.231, -3.591, 9.415], [16.013, -8.386, 9.415], [7.83, -8.005, 9.463], [6.048, -3.21, 9.463], [14.281, -5.607, 9.463], [12.498, -0.812, 9.463], [5.035, -9.044, 9.463], [3.253, -4.249, 9.463], [11.486, -6.646, 9.463], [9.703, -1.851, 9.463], [2.936, -6.122, 9.662], [1.154, -1.327, 9.662], [10.022, -5.434, 9.662], [8.24, -0.639, 9.662], [3.793, -8.405, 10.781], [1.966, -3.645, 10.748], [9.17, -3.149, 10.782], [10.993, -7.954, 10.766], [12.495, -5.59, 10.791], [10.716, -0.805, 10.823], [4.712, -4.384, 10.766], [6.506, -9.201, 10.803], [11.344, -3.982, 10.798], [13.089, -8.772, 10.807], [4.876, -6.366, 10.805], [3.03, -1.581, 10.731], [8.412, -5.042, 10.894], [6.622, -0.206, 10.894], [14.89, -2.75, 10.913], [16.635, -7.446, 10.892], [8.036, -6.928, 11.08], [6.307, -2.111, 11.13], [13.418, -1.457, 11.066], [15.11, -6.331, 11.174], [7.215, -4.349, 12.234], [9.046, -9.15, 12.26], [14.302, -3.959, 12.266], [16.19, -8.741, 12.229], [2.809, -6.355, 12.572], [1.062, -1.587, 12.47], [9.692, -5.312, 12.556], [8.093, -0.565, 12.43], [16.212, -4.947, 13.101], [14.598, -0.01, 12.488], [9.887, -7.231, 13.164], [8.151, -2.493, 12.415], [13.559, -5.875, 12.491], [12.002, -1.069, 12.381], [7.214, -8.183, 12.384], [5.425, -3.408, 12.409], [11.406, -2.93, 12.548], [13.152, -7.795, 12.668], [5.654, -7.077, 12.552], [3.686, -2.457, 12.412], [12.179, -5.188, 13.542], [10.769, -0.29, 13.677], [4.982, -4.878, 13.497], [6.83, -9.699, 13.56], [8.044, -7.282, 13.874], [5.878, -2.339, 13.916], [13.245, -1.332, 13.797], [14.803, -5.979, 13.964], [7.061, -5.575, 13.742], [5.231, -0.551, 13.834], [13.486, -3.218, 13.848], [15.283, -7.888, 13.688], [4.158, -6.663, 13.813], [2.42, -1.858, 13.673], [10.455, -4.105, 13.762], [12.502, -9.275, 13.788], [4.083, -8.554, 13.901], [2.2, -3.66, 14.421], [9.096, -2.85, 14.072], [11.099, -8.14, 14.492], [17.607, -14.628, 15.91], [16.463, -6.917, 16.005], [16.859, -10.764, 15.852], [18.665, -8.607, 15.912], [20.494, -6.3, 16.066], [19.137, -12.419, 15.892], [20.947, -10.32, 16.058], [22.82, -7.821, 15.904], [24.633, -5.543, 16.036], [21.75, -14.395, 15.813], [23.25, -11.956, 15.833], [24.99, -9.586, 15.922], [27.064, -7.265, 16.008], [25.752, -13.702, 16.077], [27.32, -11.116, 15.789], [14.592, -8.967, 16.02], [15.249, -13.035, 16.07], [12.028, -5.388, 17.863], [14.34, -7.065, 17.824], [14.889, -11.022, 17.801], [16.701, -8.848, 17.84], [18.449, -6.571, 17.837], [17.312, -12.723, 17.814], [18.969, -10.488, 17.847], [20.81, -8.258, 17.834], [22.582, -5.978, 17.873], [19.688, -14.419, 17.774], [21.414, -12.246, 17.788], [23.102, -9.912, 17.771], [24.91, -7.642, 17.812], [23.711, -13.855, 17.819], [25.407, -11.57, 17.758], [27.209, -9.385, 17.786], [27.815, -13.183, 17.806], [17.605, -14.71, 19.628], [16.397, -6.812, 19.628], [17.001, -10.761, 19.628], [18.753, -8.504, 19.628], [20.506, -6.248, 19.628], [19.357, -12.453, 19.628], [21.11, -10.196, 19.628], [22.862, -7.94, 19.628], [24.614, -5.683, 19.628], [21.714, -14.145, 19.628], [23.466, -11.889, 19.628], [25.219, -9.632, 19.628], [26.971, -7.376, 19.628], [25.823, -13.581, 19.628], [27.575, -11.325, 19.628], [14.644, -9.068, 19.628], [15.248, -13.017, 19.628], [11.986, -5.401, 21.59], [14.342, -7.094, 21.59], [14.946, -11.043, 21.59], [16.699, -8.786, 21.59], [18.451, -6.53, 21.59], [17.303, -12.735, 21.59], [19.055, -10.478, 21.59], [20.808, -8.222, 21.59], [22.56, -5.966, 21.59], [19.659, -14.428, 21.59], [21.412, -12.171, 21.59], [23.164, -9.914, 21.59], [24.916, -7.658, 21.59], [23.768, -13.863, 21.59], [25.52, -11.607, 21.59], [27.273, -9.35, 21.59], [27.877, -13.299, 21.59]]}, "run_times": ["search of a film's placings with PET-MAD (188 atoms): 422 s on 16 vCPUs (AMD EPYC).", "r²SCAN+rVV10 relaxation of a slab, 6 runs (68 to 188 atoms): 66 to 1,733 s each on 16 vCPUs (AMD EPYC, Intel Xeon).", "r²SCAN+rVV10 levels of a slab (188 atoms): 365 s on 16 vCPUs (Intel Xeon)."]}